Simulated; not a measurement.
{"formula": "Sr3Al2P4", "space_group": "C2/c", "property": "point defect", "of": {"defect": "Si on Al's site"}, "method": {"name": "DD-RSH-CAM supercell at one k-point, with the atoms held where r²SCAN left them after a search in PBEsol, and corrected for its size", "program": "VASP 6.6.1, with our DFT code for the band gap and the permittivities, and pydefect 0.10.1 for the correction", "known_error": "Seventeen donors' levels were 0.19 eV from measured ones on average, but the six deeper than 0.1 eV were 0.4 off and the worst 1.7."}, "notes": ["Charges from +1 to −1 were calculated, in a supercell of 54 atoms whose images lie 10.2 Å apart. There, at one mean-value k-point, away from Γ, VASP relaxed eleven defect structures with PBEsol, and then, with r²SCAN, the best at each charge that the defect held. A relaxation stops, often at its first step in the second functional, once it is predicted to gain under 4 meV more in the first or 8 meV in the second, and that gain is counted. One that runs out of steps may have up to 50 meV left. The size correction (after Kumagai and Oba) uses a static permittivity of 13.3 to 17.2 by axis.", "VASP then ran DD-RSH-CAM on four of the defect's structures and on the perfect cell, with the atoms held. Those are the states that were stable in r²SCAN or might become so, and the hybrid hasn't tested any other charge. The valence-band top is the perfect cell's highest level, moved by r²SCAN's step from its k-point to the true top, and the gap of 2.2 eV is DD-RSH-CAM's by our DFT code. DD-RSH-CAM's share of exact exchange falls from 100% at short range to 14% at long range, which is the inverse of the crystal's electronic permittivity, and is half way between at 0.4 Å.", "Only the nearest neighbours are listed, so longer bonds may be left out.", "The remaining notes are on the crystal's structure and ground state.", "The gap in r²SCAN is typically 20 to 30% too narrow, by our tests."], "caution": "Some of these results are doubtful; see the notes after them.", "values": {"host_band_gap_eV": 2.18, "stable_charges": [1, 0, -1], "further_charges_may_be_stable": true, "transition_levels": [{"charges": "+1/0", "above_valence_band_eV": 1.96, "below_conduction_band_eV": 0.22}, {"charges": "0/-1", "above_valence_band_eV": 1.98, "below_conduction_band_eV": 0.2}]}, "structure": {"cell": {"a": 13.199, "b": 10.184, "c": 6.682, "beta": 91.21}, "sites": [["Sr", "4e", 0, 0.0983, 0.25], ["Sr", "8f", 0.1226, 0.3692, 0.5427], ["Al", "8f", 0.2051, 0.1231, 0.9197], ["P", "8f", 0.1186, 0.3225, 0.0237], ["P", "8f", 0.1608, 0.0789, 0.5789]], "relaxed_in": "r²SCAN", "starting_structure": "a calculated one from the Materials Project"}, "ground_state": {"method": "r²SCAN", "program": "our DFT code", "energy_above_hull_meV_per_atom": 0, "magnetic_order": "none"}, "notes_on_the_results": {"notes": ["As the Fermi level rises through the gap, the defect's charge goes from +1 to 0, then −1. (+1/0) lies 1.96 eV above the valence-band top and 0.22 eV below the conduction-band bottom. (0/−1) lies 1.98 eV above the valence-band top and 0.20 eV below the conduction-band bottom.", "Counting from the valence-band top, the study from r²SCAN's energies, in HSE06's gap of 2.0 eV, has (+1/0) at 1.74 eV. That puts (+1/0) 0.24 eV below HSE06's conduction-band bottom. That study's energy at a charge of 0 isn't plain r²SCAN's, whose self-interaction tends to spread a carrier. The trapped electron's energy is taken from its orbital, as calculated in the same structure without that carrier. Not all of that study's levels are settled.", "At a charge of +1, it has 4 P at 2.27 to 2.31 Å, where Al had 4 P at 2.38 to 2.44 Å. At a charge of 0, with one unpaired electron and 39% of the atoms' spin on one Si and one Sr, it has 4 P at 2.29 to 2.38 Å, where Al had 4 P at 2.38 to 2.44 Å. At a charge of −1, it has 3 P at 2.28 to 2.32 Å, where Al had 4 P at 2.38 to 2.44 Å (of which 1 P is now 3.20 Å away).", "No starting structure put a second electron into the first one's distortion, so a state with two may lie lower than any here, which would deepen its level or add one.", "The charge 0 is stable by only 0.01 eV, which is within this method's error, so it may not be stable at all.", "The remaining notes are on the crystal's structure and ground state.", "Learned potentials relaxed some other structures of this formula and put them higher, and DFT didn't calculate them, so one may still be lower."]}, "run_times": {"this_property": ["Our DFT code, r²SCAN DFPT permittivity and Born charges with their ground state (18 atoms, 32 k-points, further k-points of its own for the field's response): 74 s on 16 vCPUs (AMD EPYC).", "Our DFT code, RPA@r²SCAN dielectric matrix at one q-point with its ground state (18 atoms, 2 k-points, 1,873 empty bands, 150 eV screening cutoff): 69 s on 16 vCPUs (AMD EPYC).", "Our DFT code, DD-RSH-CAM single point (18 atoms, 36 k-points): 90 s on 32 vCPUs (AMD EPYC).", "Our DFT code, r²SCAN single point (18 atoms, 24 k-points): 9 s on 4 vCPUs (AMD EPYC).", "Our DFT code, HSE06 single point (18 atoms, 36 k-points): 84 s on 32 vCPUs (AMD EPYC).", "Our DFT code, r²SCAN single point with band energies (18 atoms, 50 k-points, bands at 4 k-points): 13 s on 4 vCPUs (AMD EPYC).", "Our DFT code, r²SCAN DFPT Γ-point phonons, permittivity and Born charges with their ground state (18 atoms, 32 k-points, further k-points of its own for the field's response): 81 s on 16 vCPUs (AMD EPYC).", "pydefect, finite-size charge corrections, 18 runs: 2 to 5 s each on 4 vCPUs (AMD EPYC), summing to 58 s.", "Its runs, timed or not, include those on the perfect crystal, and the semilocal search for the defect's structures."]}}